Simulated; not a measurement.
{"material": "amorphous Ge₄₀Sb₂₆Se₂₀Te₁₄", "nominal_atomic_percent": {"Ge": 40.0, "Sb": 26.0, "Se": 20.0, "Te": 14.0}, "how_its_cells_were_made": "A learned potential (a NEP) cooled 6 melts of about 100 atoms (starting temperature 1200 K) at 0.7 K/ps, under 0.3 GPa, and another, PET-MAD, annealed them. VASP, in r²SCAN+rVV10 without spin, then relaxed each glass's atoms and volume at 0 K. The melts were cooled under a load, which was chosen to bring six trial glasses near their measured densities. So fast a quench leaves more disorder than a real glass has, and the composition may really crystallise or unmix.", "cell": "Number 6 of 6. One cell's values scatter about the glass's.", "atoms_in_the_cell": {"Ge": 40, "Sb": 26, "Se": 20, "Te": 14}, "structure": {"method": "A learned potential's quench, last relaxed in r²SCAN+rVV10 by our DFT code.", "cubic_cell_side_angstrom": 14.28, "positions_angstrom": {"Ge": [[3.73, 7.48, 2.86], [13.63, 4.71, 12.81], [11.84, 1.11, 0.39], [0.22, 13.15, 13.42], [6.34, 2.36, 7.47], [5.02, 12.92, 9.09], [0.8, 4.89, 0.5], [6.78, 4.65, 6.63], [8.58, 6.91, 13.13], [2.57, 3.49, 10.15], [12.06, 11.4, 4.83], [8.17, 0.78, 7.15], [4.1, 1.76, 6.76], [4.65, 0.23, 10.9], [0.53, 4.83, 10.61], [1.03, 11.26, 12.13], [9.02, 1.89, 10.4], [2.49, 6.68, 14.09], [2.37, 1.13, 10.76], [0.79, 1.11, 12.63], [8.38, 9.14, 14.27], [1.14, 10.57, 6.64], [3.43, 5.78, 7.12], [12.0, 2.84, 12.92], [9.77, 3.43, 12.19], [3.76, 1.75, 4.31], [9.92, 2.16, 4.06], [5.35, 2.92, 1.6], [5.53, 8.57, 14.15], [1.76, 2.52, 0.29], [4.98, 5.75, 5.01], [10.9, 5.68, 5.88], [6.06, 8.05, 5.29], [1.1, 0.78, 2.03], [9.9, 8.66, 9.57], [13.24, 8.83, 10.91], [9.38, 11.07, 2.78], [2.59, 3.51, 7.68], [8.5, 10.89, 5.11], [0.99, 7.24, 10.35]], "Sb": [[10.29, 12.04, 6.74], [12.94, 4.12, 8.92], [12.25, 6.84, 7.9], [10.39, 1.89, 8.08], [3.72, 11.06, 12.72], [12.59, 3.86, 4.76], [3.24, 13.52, 7.17], [9.43, 6.11, 3.58], [7.03, 10.12, 11.27], [0.24, 2.47, 7.08], [10.09, 5.88, 11.15], [7.82, 2.98, 14.0], [11.48, 13.79, 9.53], [4.77, 4.59, 11.22], [14.1, 8.08, 6.11], [6.3, 2.34, 10.15], [0.94, 0.11, 8.72], [13.66, 6.6, 2.12], [6.13, 12.13, 5.21], [7.7, 12.77, 8.49], [4.7, 9.99, 6.46], [13.04, 1.58, 10.88], [5.22, 11.3, 2.59], [11.55, 4.65, 2.18], [9.02, 13.57, 11.02], [0.61, 5.71, 4.61]], "Se": [[14.17, 9.42, 13.13], [11.31, 12.48, 2.82], [2.96, 7.37, 11.82], [11.27, 9.99, 7.99], [4.73, 6.22, 0.6], [10.06, 9.02, 1.69], [1.6, 0.75, 4.37], [5.2, 0.67, 2.78], [14.14, 12.3, 5.46], [8.09, 3.86, 4.13], [6.41, 7.6, 11.97], [13.07, 1.31, 2.43], [8.59, 0.21, 4.87], [6.04, 8.76, 2.86], [2.07, 7.58, 8.13], [7.61, 9.38, 8.9], [8.02, 5.38, 0.64], [4.9, 13.36, 13.0], [4.0, 2.56, 13.77], [2.2, 8.6, 1.25]], "Te": [[8.55, 8.42, 5.88], [9.13, 5.02, 7.77], [12.03, 6.77, 13.04], [12.19, 8.85, 4.19], [1.29, 12.55, 1.43], [9.85, 10.13, 12.12], [2.75, 9.93, 4.45], [4.17, 10.57, 9.94], [0.07, 11.14, 9.75], [3.26, 3.94, 3.04], [9.37, 1.19, 1.36], [11.87, 13.01, 13.58], [5.46, 6.02, 8.79], [7.58, 12.12, 1.19]]}}, "density": {"method": "The volume that VASP's r²SCAN+rVV10 gave after the learned potential's quench.", "known_error": "It was about 4% under the measured density in 32 chalcogenide glasses and films.", "g_per_cm3": 5.38}, "thermal_conductivity": {"method": "Calculated by the harmonic theory of Allen and Feldman, in r²SCAN+rVV10 without spin, by our plane-wave PAW DFT code. That relaxed the cell's atoms again at its volume, to 0.003 eV/Å, and found its force constants by perturbation theory, at 300 eV and Γ. They were interpolated to 4×4×4 wavevectors, with the long-ranged forces of the Born charges. A mode's diffusivity sums its couplings to the others by the heat flux, and we gave that sum's delta function a Gaussian's standard deviation of 0.38 meV, which is four spacings of the lower half of the modes. The modes have Bose–Einstein statistics, and the structure is frozen at every temperature. Anharmonicity, the long free paths of sound waves, any electrons' heat and a film's interfaces are left out.", "known_error": "It usually reads low, and it failed its check on changes. For about 35 chalcogenide glasses and films at room temperature, it gave a median of about 0.75 of the measured value, and 0.6 to 1.15 for eight in ten. Most bulk selenides read about 0.7, as did Ge₂Sb₂Te₅, the best-measured film, while one laboratory's films and two Te-rich glasses mostly read high. It followed the changes among bulk Ge–Ga–Se glasses, but among like tellurides it did worse than assuming none. Other temperatures are unchecked, and many such glasses soften or crystallise below 600 K.", "at_300_k_w_per_m_k": 0.169, "along_x_y_and_z_at_300_k_w_per_m_k": [0.177, 0.157, 0.173], "by_temperature_w_per_m_k": {"100 K": 0.155, "150 K": 0.163, "200 K": 0.166, "250 K": 0.168, "300 K": 0.169, "400 K": 0.17, "500 K": 0.171, "600 K": 0.171}}, "dielectric_response": {"method": "Perturbation theory in r²SCAN+rVV10 by our DFT code, on one shifted k-point, with the ions' part from the harmonic modes at Γ. One soft mode can dominate that part in a cell.", "known_error": "These weren't checked against measurements, and defect levels in a quenched cell's gap can inflate them. In 99 chalcogenide cells the electronic constant was a median 6% above that of a method in VASP, and the static one 9%. In this cell, the program warned that the k-points may be too few for this response.", "electronic_dielectric_constant": 18.3, "static_dielectric_constant": 28.7, "mean_born_charges_e": {"Ge": 1.4, "Sb": 0.67, "Se": -2.27, "Te": -1.99}}, "run_times": ["r²SCAN+rVV10 relaxation, perturbation theory with a field and Allen–Feldman sums in our DFT code (100 atoms): 1,304 s on 16 vCPUs (AMD EPYC)."]}